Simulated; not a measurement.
{"formula": "AlVMoO7", "space_group": "Pnma", "property": "Bader charges", "method": {"name": "r²SCAN, with Bader's analysis of the density", "program": "our DFT code", "known_error": "In our tests on over 100 crystals, our DFT code's and VASP's mean charges of an element differed by 0.01 e in the median, and by about 0.3 e at most, in perchlorates, where our DFT code's match a calculation with all the electrons."}, "notes": ["Sites are numbered by element in the order of the structure's list, and are given only where an element's atoms differ by 0.05 e or more.", "A Bader charge is not an oxidation state: in a salt it's usually smaller, and in an alloy it also counts how the atoms share the space.", "Our own script averages the atoms' charges, and gives any maximum of the density on a bond between two like atoms of a non-metal or metalloid to those atoms.", "The remaining notes are on the crystal's structure and ground state.", "In our tests on thirteen oxides of pentavalent V, the gap in r²SCAN was from 13% narrower than the measured one to 30% wider, and more often wider."], "values": {"mean_charges_e": {"Al": 2.62, "V": 2.27, "Mo": 2.83, "O": -1.1}, "charges_of_unlike_sites_e": {"O1": -0.75, "O2": -1.14, "O3": -1.15, "O4": -1.2, "O5": -1.14}, "mean_basin_volumes_Å3": {"Al": 3.1, "V": 7.3, "Mo": 10.9, "O": 16.3}}, "structure": {"cell": {"a": 12.788, "b": 5.372, "c": 8.171}, "sites": [["Al", "4c", 0.1123, 0.25, 0.2346], ["V", "4c", 0.0132, 0.25, 0.5695], ["Mo", "4c", 0.3555, 0.25, 0.454], ["O", "4c", 0.0921, 0.25, 0.7177], ["O", "4c", 0.2468, 0.25, 0.322], ["O", "4c", 0.4731, 0.25, 0.3423], ["O", "8d", 0.07, 0.0209, 0.4026], ["O", "8d", 0.1482, 0.008, 0.0848]], "relaxed_in": "r²SCAN", "starting_structure": "a measured one from the Crystallography Open Database"}, "ground_state": {"method": "r²SCAN", "program": "our DFT code", "energy_above_hull_meV_per_atom": 0, "magnetic_order": "none"}, "notes_on_the_results": {"notes": ["The basins leave out 4% of the cell, where the density is under 0.001 electrons per bohr³."]}, "run_times": {"this_property": ["Our DFT code, r²SCAN single point with Bader charges (40 atoms, 105 k-points): 23 s on 16 vCPUs (AMD EPYC)."]}}